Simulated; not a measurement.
{"formula": "PbO", "space_group": "P4/nmm", "property": "surface energy and band edges", "of": {"face": "(0 0 1)", "termination": "Pb, with 2 O at 1.18 Å beneath it as cut"}, "method": {"name": "r²SCAN+rVV10 on a slab, with HSE06 for the band edges that are marked so", "program": "dft", "known_error": "In our tests on ten faces, ionisation energies were on average 0.4 eV off in HSE06 and 0.8 in r²SCAN, and up to 1.1 and 1.7 too low (MgO), and seven faces' affinities 0.3 and 0.4 eV off on average, and up to 0.9 and 1.2; the surface energy is untested."}, "notes": ["Layers, chains or molecules can stay where the learned potential left them, with forces under the limit, so the outer atoms' moves are unsure.", "The cut breaks no bond between nearest neighbours.", "The slab is bare and stoichiometric. A learned potential (PET-OMat) chose its cut and starting positions, from which r²SCAN+rVV10 relaxed it, with its middle held. A reconstruction may have been missed.", "The values leave out spin–orbit coupling.", "The remaining notes are on the crystal's structure and ground state.", "The gap in r²SCAN+rVV10 is typically 20 to 30% too narrow, by our tests."], "structure": {"origin_choice": 2, "cell": {"a": 3.978, "c": 5.012}, "sites": [["Pb", "2c", 0.25, 0.25, 0.2363], ["O", "2a", 0.75, 0.25, 0]], "relaxed_in": "r²SCAN+rVV10", "starting_structure": "a measured one from the Crystallography Open Database", "slab": {"atoms": 16, "thickness_A": 20.0, "surface_cell": {"a": 3.98, "b": 3.98, "gamma": 90.0}}}, "values": {"surface_energy_J_per_m2": 0.19, "cleavage_energy_meV_per_A2": 24.3, "ionisation_energy_eV": 4.29, "electron_affinity_eV": 2.8, "ionisation_energy_hse06_eV": 4.46, "electron_affinity_hse06_eV": 2.58, "gap_at_face_eV": 1.49, "tensile_surface_stress_averaged_over_directions_N_per_m": 0.3, "outer_atoms_move_out_from_slab_middle_A": {"Pb": 0.03}}, "ground_state": {"method": "r²SCAN+rVV10", "program": "dft", "energy_above_hull_meV_per_atom": 0, "magnetic_order": "none"}, "run_times": {"this_property": ["The learned potential PET-OMat, first guess at the structure, which DFT may not use (4 atoms): 10 s on 4 vCPUs (AMD EPYC).", "The learned potential PET-OMat, screening and relaxations of candidate slabs, 2 runs (at most 128 atoms): 30 s (1 face) and 1.7 min (12 faces) on 16 vCPUs.", "r²SCAN+rVV10 relaxation in a fixed cell (12 atoms, 25 k-points, cell with vacuum, 5 steps): 26 s on 4 vCPUs (AMD EPYC).", "r²SCAN+rVV10 relaxation in a fixed cell, 3 runs (cell with vacuum): from 12 s (16 atoms, 25 k-points, 2 steps) to 3.0 min (44 atoms, 10 k-points, 4 steps) on 16 vCPUs (AMD EPYC), summing to 6.0 min.", "r²SCAN+rVV10 single point, 6 runs: from 3 s (4 atoms, 180 k-points) to 1.7 min (28 atoms, 4 k-points, cell with vacuum) on 4 vCPUs, summing to 3.0 min.", "r²SCAN+rVV10 single point, 2 runs (12 k-points, cell with vacuum): 60 s (28 atoms) and 82 s (44 atoms) on 16 vCPUs.", "r²SCAN+rVV10 single point with band energies, 2 runs (cell with vacuum): 14 s (16 atoms, 36 k-points, bands at 23 k-points) and 2.1 min (44 atoms, 12 k-points, bands at 21 k-points) on 16 vCPUs (AMD EPYC).", "r²SCAN+rVV10 single point with band energies, 2 runs (4 atoms, bands at 1 k-point): 2 s (216 k-points) and 2 s (108 k-points) on 4 vCPUs (AMD EPYC).", "HSE06 single point with band energies (4 atoms, 216 k-points, bands at 1 k-point): 24 s on 16 vCPUs (Intel Xeon).", "HSE06 single point, 2 runs (cell with vacuum): 31 s (12 atoms, 16 k-points) and 3.9 min (28 atoms, 4 k-points) on 16 vCPUs (AMD EPYC).", "Together these used 5.0 vCPU-hours.", "These runs were for 2 cuts of its faces together."]}}